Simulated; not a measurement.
{"formula": "Ca3MnSc3Se8", "space_group": "R-3m", "property": "Bader charges", "method": {"name": "r²SCAN, with Bader's analysis of the density", "program": "our DFT code", "known_error": "In our tests on over 100 crystals, our DFT code's and VASP's mean charges of an element differed by 0.01 e in the median, and by about 0.3 e at most, in perchlorates, where our DFT code's match a calculation with all the electrons."}, "notes": ["Sites are numbered by element in the order of the structure's list, and are given only where an element's atoms differ by 0.05 e or more.", "A Bader charge is not an oxidation state: in a salt it's usually smaller, and in an alloy it also counts how the atoms share the space.", "Our own script averages the atoms' charges, and gives any maximum of the density on a bond between two like atoms of a non-metal or metalloid to those atoms.", "Electrons between the atoms, as in an electride, count as an atom's unless the density has a maximum there.", "The remaining notes are on the crystal's structure and ground state.", "Without a U, r²SCAN can turn an insulating sulfide or selenide with moments into a metal, as r²SCAN did GaV₄S₈ in our tests, though most such metals had no gap in HSE06 either.", "r²SCAN can give a metal moments that are too large, or that the real one lacks, and can choose the wrong order."], "caution": "The crystal's structure or ground state is in some doubt; see the notes after the results.", "structure": {"cell": {"a": 7.885, "c": 20.011}, "sites": [["Ca", "9d", 0.5, 0, 0.5], ["Mn", "3a", 0, 0, 0], ["Sc", "9e", 0.5, 0, 0], ["Se", "6c", 0, 0, 0.2563], ["Se", "18h", 0.1651, 0.8349, 0.5908]], "relaxed_in": "r²SCAN", "starting_structure": "a calculated one from the Alexandria database"}, "values": {"mean_charges_e": {"Ca": 1.47, "Mn": 1.17, "Sc": 1.77, "Se": -1.36}, "charges_of_unlike_sites_e": {"Se1": -1.44, "Se2": -1.33}, "mean_basin_volumes_Å3": {"Ca": 13.6, "Mn": 12.7, "Sc": 11.2, "Se": 34.0}}, "ground_state": {"method": "r²SCAN", "program": "our DFT code", "energy_above_hull_meV_per_atom": 60, "magnetic_order": "antiferromagnetic", "kind_of_order_is_decided_in_this_method": false}, "notes_on_the_results": {"notes": ["The remaining notes are on the crystal's structure and ground state.", "The magnetic order is undecided, since the lowest states are too close to rank with confidence.", "The ground state's Fermi level lies about 0.5 eV above a gap of about 0.5 eV, with 2 electrons between them for every 30 atoms."]}, "run_times": {"this_property": ["Our DFT code, r²SCAN single point with Bader charges (30 atoms, 200 k-points, spin-polarised): 2.0 min on 16 vCPUs (Intel Xeon)."]}}